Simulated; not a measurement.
{"formula": "ScZr14Nb", "space_group": "Amm2", "property": "electric field gradients and quadrupole couplings", "method": {"name": "r²SCAN", "program": "dft", "known_error": "In our tests on 74 crystals, 83 quadrupole couplings of various elements lay typically 10% from the measured ones, and within 25% four times in five, though small ones can be far off."}, "notes": ["The gradients are for atoms at rest. Vzz is the tensor's principal value of largest size. A coupling is the size of eQVzz/h, for the isotope's tabulated quadrupole moment Q (Stone, IAEA, INDC(NDS)-0833, 2021). A site's number counts its element's sites in the structure's order."], "caution": "Some of these results are doubtful; see the notes after them.", "structure": {"cell": {"a": 9.68, "b": 7.887, "c": 9.668}, "sites": [["Sc", "2a", 0, 0, 0], ["Zr", "2b", 0.5, 0, 0.0084], ["Zr", "2b", 0.5, 0, 0.566], ["Zr", "4c", 0.2319, 0, 0.2289], ["Zr", "4c", 0.2687, 0, 0.7773], ["Zr", "4d", 0, 0.2127, 0.7252], ["Zr", "4e", 0.5, 0.2081, 0.2813], ["Zr", "8f", 0.2446, 0.2146, 0.5029], ["Nb", "2a", 0, 0, 0.4422]], "relaxed_in": "r²SCAN", "starting_structure": "a calculated one from the Alexandria database"}, "values": {"sites": {"Sc": {"Vzz_1e21_V_per_m2": -0.83, "asymmetry": 0.08, "isotope": "45Sc", "quadrupole_coupling_size_MHz": 4.43, "highest_NQR_line_MHz": 0.948}, "Zr1": {"Vzz_1e21_V_per_m2": 3.09, "asymmetry": 0.34, "isotope": "91Zr", "quadrupole_coupling_size_MHz": 13.2, "highest_NQR_line_MHz": 3.86}, "Zr2": {"Vzz_1e21_V_per_m2": -0.73, "asymmetry": 0.56, "isotope": "91Zr", "quadrupole_coupling_size_MHz": 3.12, "highest_NQR_line_MHz": 0.888}, "Zr3": {"Vzz_1e21_V_per_m2": 1.57, "asymmetry": 0.94, "isotope": "91Zr", "quadrupole_coupling_size_MHz": 6.67, "highest_NQR_line_MHz": 1.78}, "Zr4": {"Vzz_1e21_V_per_m2": 2.67, "asymmetry": 0.73, "isotope": "91Zr", "quadrupole_coupling_size_MHz": 11.3, "highest_NQR_line_MHz": 3.14}, "Zr5": {"Vzz_1e21_V_per_m2": -3.03, "asymmetry": 0.28, "isotope": "91Zr", "quadrupole_coupling_size_MHz": 12.9, "highest_NQR_line_MHz": 3.81}, "Zr6": {"Vzz_1e21_V_per_m2": -2.27, "asymmetry": 0.58, "isotope": "91Zr", "quadrupole_coupling_size_MHz": 9.65, "highest_NQR_line_MHz": 2.73}, "Zr7": {"Vzz_1e21_V_per_m2": -4.66, "asymmetry": 0.63, "isotope": "91Zr", "quadrupole_coupling_size_MHz": 19.8, "highest_NQR_line_MHz": 5.59}, "Nb": {"Vzz_1e21_V_per_m2": -1.16, "asymmetry": 0.92, "Vzz_axis": "along a", "isotope": "93Nb", "quadrupole_coupling_size_MHz": 8.99, "highest_NQR_line_MHz": 1.39}}}, "ground_state": {"method": "r²SCAN", "program": "dft", "energy_above_hull_meV_per_atom": 86, "magnetic_order": "none"}, "notes_on_the_results": {"notes": ["By Löwdin's projections, Nb's d orbitals hold 4.51 electrons, and dxy + dx²−y² − (dxz + dyz)/2 − dz² is −0.11, with z along the axis of Vzz. These counts move charge from anions to cations, so they compare only between sites with like neighbours, and to about 0.03 electron. A positive imbalance makes Vzz more positive, but uneven p orbitals, which aren't counted, often outweigh it.", "At Sc, Zr1, Zr2, Zr3, Zr4, Zr5, Zr6 and Zr7, a coarser mesh of k-points may change the gradient by up to a quarter, or by 0.04 × 10²¹ V/m² where it is small.", "Where the asymmetry is near 1, Vzz's sign and axis say little."]}, "run_times": {"this_property": ["r²SCAN single point with electric field gradients, 2 runs (16 atoms): 20 s (240 k-points) and 30 s (500 k-points) on 16 vCPUs (AMD EPYC).", "r²SCAN single point (16 atoms, 240 k-points): 30 s on 16 vCPUs (AMD EPYC).", "Together these used 21 vCPU-minutes."]}}